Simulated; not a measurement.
{"title": "The resistivity that dilute Ge adds to Ta", "method": "Plane-wave PAW DFT in our DFT code, at 570 eV with a Fermi–Dirac smearing of 0.1 eV. In a small cell of 64 sites, r²SCAN relaxed each defect from one or more shaken starts with no symmetry, and the lowest end was searched for lower electronic and magnetic states in each functional but LAK, which is run without spin, and only where r²SCAN finds no moment. A moment that gains under 0.01 eV is dropped. That form, and up to two within 0.2 eV of it, were then relaxed with their symmetry held in a large cell of 216 sites at the crystal's own lattice, which chose between them. The resistivity is that of a lone defect in the infinite metal, to all orders in the large cell's self-consistent potential (on 4×4×4 k-points), and is averaged over its equivalent sites and orientations. One at.% is one defect for each 100 of the crystal's atoms. PBEsol, RPBE and LAK take the same structure, scaled to their own volume of the crystal. It's the cold, dilute limit, with no phonons, clusters or Kondo effect, and with no spin–orbit coupling unless that is named.", "our tests": "In our r²SCAN tests on about ten symmetric defects in six good metals, a denser mesh or a smearing of 0.04 eV changed the resistivity by at most 2%, and a cell of half the size by at most 4% (or 5% for one very weak scatterer). On 28 impurities' places, about twice as many fresh starts of the same kinds found nothing lower by more than about 0.01 eV, but other kinds of start often did. The functionals' spread is no bound on the error. Where H, B, C, N, O, F, P, S, Cl or Ar stands for a host atom, it was also searched from farther off that site. That found a lower form or pair at about one site in five, as their records say. Other guests had that search only in a few roomy hosts. About 600 of the searched sites also had a wider search in VASP, which led to a still lower form or pair at about 4% of them, so some of the rest probably have one too.", "lab check": "This method passed its lab check on elemental metals. The main method differed from the measured residual resistivities of 67 solutes and vacancies, in 12 elemental metals, by 30% on average, where our limit for passing is 35%. The 6 vacancies were off by a factor of 1.6 on average (5 too high), and the 12 solutes in cobalt by a factor of 1.6 on average (11 too low). The worst was a magnetic solute, too low by a factor of 4.9 in r²SCAN, but within a quarter in three other functionals. The main method differed from 6 less certain values, among them Ru's only two, by a factor of 2.3 on average. We found no measurement for Rh, Ir or a compound.", "host": {"formula": "Ta", "structure": "bcc", "space group": "Im-3m (229)", "a, b and c in r²SCAN, Å": [3.305, 3.305, 3.305]}, "defects": [{"defect": "Ge on the Ta site", "the added resistivity in the dilute limit, in µΩ·cm per at.%, as a mean over directions": {"r²SCAN": 5.87, "PBEsol": 5.51, "RPBE": 5.88, "LAK": 6.58}, "the methods' range, as % of their mean": 18, "that resistivity from the small cell, in r²SCAN": {"relaxed": 5.73, "with the host's atoms left on their sites": 5.57, "relaxed, with spin–orbit coupling": 5.76}, "the relaxed defect, in r²SCAN": {"nearest atoms' distances from it, Å (and those of their sites in the perfect crystal)": ["8 Ta at 2.87 (2.86)", "6 Ta at 3.31 (3.31)"], "largest move of a host atom, Å": 0.01, "swelling of the crystal at a fixed number of sites, Å³, from the stress": -3.1, "Bader charge, e": -1.07}, "search": {"starts": 1}}], "series": ["The resistivity of Ge in place of an atom in conductors for wiring", "The resistivity of foreign atoms on the Ta site of Ta"], "structures, in r²SCAN": {"crystal": {"primitive vectors, Å": [[-1.6527, 1.6527, 1.6527], [1.6527, -1.6527, 1.6527], [1.6527, 1.6527, -1.6527]], "atoms, Å": ["Ta 0 0 0"], "supercell, in primitive vectors": [[6, 0, 0], [0, 6, 0], [0, 0, 6]]}, "Ge on the Ta site": {"place in the crystal, Å": [0.0, 0.0, 0.0], "nearest atoms, from there": ["Ge 0 0 0", "Ta 1.656 1.656 -1.656", "Ta -1.656 -1.656 1.656", "Ta 1.656 -1.656 1.656", "Ta -1.656 1.656 -1.656", "Ta -1.656 1.656 1.656", "Ta 1.656 1.656 1.656", "Ta 1.656 -1.656 -1.656", "Ta -1.656 -1.656 -1.656", "Ta 3.307 0 0", "Ta -3.307 0 0", "Ta 0 3.307 0", "Ta 0 0 3.307", "Ta 0 -3.307 0", "Ta 0 0 -3.307", "Ta 0 -3.3 3.3", "Ta 0 3.3 -3.3", "Ta -3.3 0 3.3", "Ta 3.3 3.3 0", "Ta 3.3 0 3.3", "Ta -3.3 3.3 0", "Ta 0 3.3 3.3", "Ta 0 -3.3 -3.3", "Ta 3.3 0 -3.3", "Ta 3.3 -3.3 0", "Ta -3.3 0 -3.3", "Ta -3.3 -3.3 0"]}}, "run_times": ["r²SCAN relaxation of the perfect crystal in our DFT code (1 atoms): 8 s on 8 vCPUs (AMD EPYC).", "r²SCAN relaxations from several starts, without symmetry, in our DFT code (64 atoms): 1,541 s on 16 vCPUs (Intel Xeon 6975P-C).", "r²SCAN search for lower electronic states in our DFT code (64 atoms): 2,088 s on 16 vCPUs (AMD EPYC).", "PBEsol stresses of the perfect crystal, for its volume, in our DFT code (1 atoms): 8 s on 8 vCPUs (AMD EPYC).", "PBEsol search for lower electronic states in our DFT code (64 atoms): 561 s on 16 vCPUs (Intel Xeon).", "RPBE stresses of the perfect crystal, for its volume, in our DFT code (1 atoms): 8 s on 8 vCPUs (AMD EPYC).", "RPBE search for lower electronic states in our DFT code (64 atoms): 459 s on 16 vCPUs (AMD EPYC).", "r²SCAN relaxation in our DFT code (216 atoms): 590 s on 16 vCPUs (Intel Xeon 6975P-C).", "r²SCAN residual resistivity in our DFT code, in which at least one calculation stopped for want of memory: 432 s on 16 vCPUs (AMD EPYC 9R45).", "r²SCAN residual resistivity in our DFT code (216 atoms): 33 s on one H100.", "PBEsol residual resistivity in our DFT code, in which at least one calculation stopped for want of memory: 1,097 s on 16 vCPUs (Intel Xeon Platinum 8375C).", "PBEsol residual resistivity in our DFT code (216 atoms): 26 s on one H100.", "RPBE residual resistivity in our DFT code, in which at least one calculation stopped for want of memory: 623 s on 16 vCPUs (Intel Xeon 6975P-C).", "RPBE residual resistivity in our DFT code (216 atoms): 32 s on one H100.", "LAK stresses of the perfect crystal, for its volume, in our DFT code (1 atoms): 8 s on 8 vCPUs (AMD EPYC).", "LAK residual resistivity in our DFT code, in which at least one calculation stopped for want of memory: 437 s on 16 vCPUs (AMD EPYC 9755).", "LAK residual resistivity in our DFT code (216 atoms): 35 s on one H100.", "r²SCAN residual resistivity in our DFT code, 2 runs (64 atoms): 136 to 154 s each on 16 vCPUs (Intel Xeon 6975P-C).", "r²SCAN+SOC residual resistivity in our DFT code, in which at least one calculation stopped for want of memory: 1,359 s on 16 vCPUs (Intel Xeon).", "r²SCAN+SOC residual resistivity in our DFT code (64 atoms): 29 s on one H100.", "r²SCAN single point on the perfect supercell in our DFT code, 2 runs (64 to 216 atoms): 75 to 311 s each on 16 vCPUs (Intel Xeon, Intel Xeon 6975P-C).", "PBEsol single point on the perfect supercell in our DFT code (216 atoms): 241 s on 16 vCPUs (Intel Xeon 6975P-C).", "RPBE single point on the perfect supercell in our DFT code (216 atoms): 141 s on 16 vCPUs (AMD EPYC).", "r²SCAN stresses of the perfect crystal, for its volume, in our DFT code (1 atoms): 9 s on 8 vCPUs (AMD EPYC)."]}